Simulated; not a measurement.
{"formula": "Hf2TaAlB8", "space_group": "P6/mmm", "property": "optical response and colour of a metal", "method": {"name": "r²SCAN", "program": "dft", "known_error": "In our tests on 21 metals, its reflectance near 633 nm missed the measured one by 4 percentage points in the median, but by 19 to 28 in copper, TiN and AuAl₂, and in an earlier test by 38 in VN."}, "notes": ["The spectrum is that of independent particles, without local fields or spin–orbit coupling. The free electrons' damping isn't calculated, but taken as 0.1 eV. The transitions between bands are smeared by 0.1 eV, and their lifetimes, which would smooth peaks and dips, are left out.", "A reflectance is a flat surface's at normal incidence, and the colour is that of its mirror reflection in daylight. They and ε are means over polarisations. The film is free-standing and has that mean ε, and the sunlight is AM1.5G. The sphere is far smaller than the wavelength, and a value for a range is a mean over photon energy.", "The lowest plasmon is taken as the first energy at which ε₁ rises through zero with an ε₂ under 2, or under 5 if that zero is sharp. The strongest peak of energy loss can lie far higher. Over 8 eV ε₁ often grazes zero, so the plasmon can be many eV wide, and another zero could have counted. Its energy hasn't been tested against measurement."], "values": {"unscreened_plasma_energy_of_free_electrons_eV": 4.73, "least_unscreened_plasma_energy_over_polarisations_eV": 4.21, "polarisation_of_plasmon_and_onset": "across c", "lowest_plasmon_eV": 22.85, "interband_onset_eV": null, "reflectance_percent": {"450 nm": 52, "550 nm": 53, "633 nm": 53, "650 nm": 53}, "permittivity_at_633_nm": {"ε1": 4.2, "ε2": 23}, "interband_ε2": {"0.5 eV": 45, "0.75 eV": 29, "1 eV": 28, "1.25 eV": 28, "1.5 eV": 27, "2 eV": 23, "3 eV": 15, "5 eV": 9.2}, "colour_CIELAB": {"L*": 78, "a*": 0, "b*": 1, "C*": 1}, "sunlight_absorbed_by_an_opaque_piece_percent": 43, "daylight_through_a_10_nm_film_percent": 20, "width_of_hyperbolic_range_eV": 0.0, "absorption_of_a_small_sphere_in_water_um2_per_um3": {"400 to 700 nm": 13, "700 to 1350 nm": 5.4}, "mean_interband_ε2_from_800_to_2500_nm": 29}, "structure": {"cell": {"a": 3.084, "c": 13.627}, "sites": [["Hf", "2e", 0, 0, 0.2473], ["Ta", "1a", 0, 0, 0], ["Al", "1b", 0, 0, 0.5], ["B", "4h", "1/3", "2/3", 0.1216], ["B", "4h", "1/3", "2/3", 0.382]], "relaxed_in": "r²SCAN", "starting_structure": "a calculated one, made by putting other elements into a structure from the Materials Project or the Crystallography Open Database and relaxing it with the learned potential PET-OMat"}, "ground_state": {"method": "r²SCAN", "program": "dft", "energy_above_hull_meV_per_atom": 58, "magnetic_order": "none"}, "notes_on_the_results": {"notes": ["The free electrons' plasma energy is 4.73 eV (5.0 across c and 4.2 along c). The plasmon is given for light polarised across c, where the crystal conducts best. That polarisation's ε₁ first rises through zero at 1.23 eV, but with an ε₂ of 24 that is too damped to count as a plasmon. The lowest zero that is sharp, or has little loss, is the plasmon at 22.85 eV.", "For light polarised across c, the ε₂ of the transitions between bands is already over 1 at 0.3 eV, the lowest energy that is looked at, so no onset is given. A clear window, in which it stays under 1 just above the plasmon, is looked for only where the plasmon lies under 5 eV.", "At 633 nm, depending on the polarisation, it reflects 51% across c and 57% along c, a contrast of 6 points.", "The absorption of a small sphere of it in water has no strong, clear peak between 0.5 and 5 eV, but rises to 39 μm² per μm³ by 5 eV. The sphere's plasmon needs ε₁ near −3.5 and a small ε₂.", "From 2.37 eV to 3.88 eV, ε₁ is negative for one polarisation and positive for another, and that is the widest of several such stretches. But to count as hyperbolic it has to be larger in size than ε₂ in both, and no such range is 0.05 eV wide. Within that stretch it comes nearest at 3.00 eV, where ε is 3.4 + 15i across c and −6.0 + 15i along c."]}, "run_times": {"this_property": ["r²SCAN single point with independent-particle optics (12 atoms, 784 k-points, 102 bands, k·p interpolation between the k-points): 71 s on 4 vCPUs (AMD EPYC)."]}}